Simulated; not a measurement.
{"what": "The passage of one H₂S molecule from the gas through monolayer h-BN with a triangular 16-atom hole (ten B and six N) whose 12 rim atoms are replaced by O.", "series": ["Gases through monolayer h-BN with a triangular 16-atom hole (ten B and six N) whose 12 rim atoms are replaced by O (the gas changes)", "H₂S through openings in monolayer h-BN (the opening changes)"], "method": "Plane-wave PAW DFT in VASP 6.6.1, with Gaussian smearing of 0.01 eV, and a correction of the energy for the cell's dipole. Structures, and every value that names no other method, are from r²SCAN+rVV10 on Γ alone, at its own lattice constant. Structures, paths and vibrations are on quicker settings (450 eV, coarser grids and softer datasets), and the values under energies are single points at 500 eV. At each minimum and top the next lower total moment was tried too. So was the next higher, if the free guest and the empty sheet have that much, if moments were opposed, or if the gap for turning a spin was under 1.2 eV. Where a low-lying state had two or more unpaired electrons on separate atoms, one start with those opposed was tried as well. The values of HSE06+D3(BJ), rev-vdW-DF2, RPBE+D3(0) are single points at those structures, from r²SCAN+rVV10's lowest spin state and any of another total within 0.4 eV, and not their own minima or saddles. D3 is added by the library dftd3, with no three-body term. The periodic cell is neutral, with one guest, and the sheet free-standing, with no substrate or field. Spin is collinear, with no spin–orbit coupling. Energies are static, with no zero-point or thermal terms, except where they say so.", "search": "The learned potential PET-MAD-S 1.6 proposed the structures. It relaxed the gas from 36 random places and turns within the sheet, each at a fixed height and within 4.0 Å of the defect's middle, and from ten above it. From 1 of the lowest of those in which the gas and the sheet stayed whole, it pulled the gas out to both sides, which gave 1 whole way through. r²SCAN+rVV10 followed the lowest from end to end, by our own optimiser: each image was relaxed across the path, with a spring to its proposed place, and the saddles of any highest humps were then converged with no spring. A saddle's order was tested only in the gas's own vibrations. Minima were relaxed in r²SCAN+rVV10 with every atom free and the cell fixed. No way was tried on which the gas comes out in pieces or changes atoms with the sheet, and reactions weren't searched for, so a lower route or minimum may exist.", "lab_check": "This kind missed four of its five marks against measurements, in r²SCAN+rVV10, one of them only for want of two rates. The barriers out of bilayer silica's cage for Ar, Kr and Xe are 1% under, 11% over and 22% over those that we infer from release temperatures on Ru (Zhong et al., Adv. Funct. Mater. 29, 1806583), so their rise from Ar to Xe is 57% too steep. Ten wells on graphene are 19% deeper in all than values scaled from graphite's, and neon's twice as deep. Three wells' heights are within 4%. Of twelve measured limits on rates through perfect sheets, ten are met, and for two we have no rate. We found no measured barrier for a known vacancy, boundary or hole, so those are unchecked.", "known_errors": "The search can miss a lower path or minimum. Eight random cases were searched again, harder and from another seed: seven gave the same within 2 meV, and one a top 16% higher. In cells 1.8 times as large, three cases on graphene and h-BN had tops and wells within 7%. The other functionals are at the main one's lattice constant, so part of their spread is strain. In graphene and h-BN, RPBE gains about 0.8 eV for each Å by which the sheet's bonds lengthen in all, which can be most of a low barrier, and rev-vdW-DF2 a third of that. On the chalcogenides that turns the relaxations' noise into up to 0.01 eV, or all of helium's well. ", "definitions": "Energies count from the free, relaxed gas and the empty sheet, unless they say otherwise. The path runs from above the sheet to below it. A height is that of the gas's centre of mass over the sheet's middle plane, as that lies about the opening. A well is a minimum in which the gas is whole, and none of its atoms lies within 1.2 times their covalent radii's sum of one of the sheet's. A minimum that fails that test counts as bonded, but for a noble gas's. The energy that is simply called the well's is that of the lowest before the path's first hump, or where the faces are alike or, as here, a flat sheet buckles by under 0.3 Å, of any deeper one after its last, whose mirror image would come first. One within the opening is any between the first and last humps, and can lie outside the sheet. The contacts are the shortest, and the tightest for the atoms' covalent radii, and needn't be whole shells. An element's widening is the mean move, away from the gas and within the sheet's plane, of its atom that is nearest to the gas and any up to 0.3 Å further. A tilt is the angle of the line from its S to the mean of its H from the upward normal.", "empty_sheet": {"cell": "B54O12N46", "lattice_constant_A": 2.498, "faces_are_alike": false, "widest_straight_channel_radius_to_the_nuclei_A": 3.88, "buckling_A": 0.17, "cell_moment_muB": 0, "gap_between_the_cells_levels_at_Γ_eV": {"r²SCAN+rVV10": 5.56, "HSE06+D3(BJ)": 6.05}, "about": "This is the lowest form that was found from starts near the plain cut. One whose atoms have hopped to other sites could be lower.", "largest_move_as_the_opening_relaxed_A": 0.14}, "free_gas": {"bonds_A": ["S–H 1.340", "S–H 1.340"], "moment_muB": 0}, "outcome": "In r²SCAN+rVV10 the path's images show no hump of over 0.02 eV, so no saddle was climbed.", "energies": {"well_over_the_free_gas_eV": {"r²SCAN+rVV10": -0.265, "HSE06+D3(BJ)": -0.243, "rev-vdW-DF2": -0.245, "RPBE+D3(0)": -0.259}}, "agreement": {"well_over_the_free_gas": "The 4 functionals span 0.022 eV (8% of r²SCAN+rVV10's value), and agree on the sign."}, "well": {"height_A": 2.62, "from_the_axis_A": 3.09, "tilt_degrees": 164, "own_bonds_A": ["S–H 1.342", "S–H 1.344"], "closest_contacts_A": ["H to O 2.40", "H to O 2.44", "S to O 3.54"], "bader_charge_e": 0.0, "largest_move_of_a_sheet_atom_A": 0.07, "cell_moment_muB": 0, "gap_between_the_cells_levels_at_Γ_eV": {"r²SCAN+rVV10": 4.9, "HSE06+D3(BJ)": 5.4}}, "path": {"about": "In r²SCAN+rVV10 on the quicker settings, with the smearing's entropy. Here energies count from the first image, in which the gas is already near the sheet, at about -0.11 eV from the free gas. The images include the saddles that were climbed. The others are only roughly relaxed, on springs, and can lie a few per cent over those. Of two humps that mirror each other only one was climbed.", "images_height_A": [3.81, 3.26, 2.71, 2.23, 2.04, 1.75, 1.36, 0.83, 0.23, -0.36, -0.89, -1.42, -1.83, -2.19, -2.75, -3.3, -3.85], "images_eV": [0.0, -0.05, -0.1, -0.1, -0.1, -0.09, -0.09, -0.11, -0.12, -0.12, -0.11, -0.09, -0.09, -0.1, -0.06, -0.01, 0.03], "images_tilt_degrees": [166, 167, 167, 166, 164, 155, 132, 114, 96, 85, 74, 57, 39, 21, 22, 21, 17]}, "structures": {"about": "Cartesian positions in Å, from r²SCAN+rVV10, of the guest and then of 30 of the sheet's atoms about its way.", "cell": [[19.986, 0.0, 0.0], [-9.993, 17.309, 0.0], [0.0, 0.0, 14.0]], "empty": ["B -2.45 4.35 -0.03", "O -1.22 3.69 -0.04", "B 2.54 -4.30 -0.05", "O 2.58 -2.90 -0.06", "O 3.81 -0.78 -0.06", "B 0.00 4.35 -0.02", "O 1.22 3.69 -0.04", "N 0.00 5.79 0.02", "B 5.02 -4.33 0.02", "B 3.76 -2.17 -0.04", "N 5.01 -2.89 0.01", "B 4.99 -0.05 -0.04", "N 6.25 -0.75 0.00", "O 5.03 1.33 -0.06", "B 2.45 4.35 -0.03", "O 3.66 3.69 -0.05", "B 1.24 6.51 0.03", "N 2.48 5.79 0.00", "B 6.26 -2.18 0.02", "B 7.49 -0.01 0.00", "B 6.19 2.09 -0.05", "N 7.48 1.43 -0.03", "B 4.91 4.31 -0.05", "N 6.16 3.56 -0.05", "N 4.98 5.76 -0.03", "O -3.81 -0.78 -0.04", "B -3.76 -2.17 -0.02", "O -2.58 -2.90 -0.04", "O -3.66 3.69 -0.05", "O 1.36 -5.02 -0.07"], "well": ["S 2.78 1.39 2.61", "H 1.94 0.55 1.97", "H 3.24 1.87 1.44", "B -2.45 4.35 -0.04", "O -1.22 3.69 -0.06", "B 2.54 -4.30 -0.06", "O 2.58 -2.90 -0.09", "O 3.81 -0.78 -0.11", "B 0.00 4.35 -0.03", "O 1.22 3.69 -0.07", "N 0.00 5.79 0.04", "B 5.02 -4.33 0.05", "B 3.77 -2.17 -0.06", "N 5.01 -2.89 0.03", "B 4.99 -0.06 -0.07", "N 6.25 -0.75 0.00", "O 5.03 1.33 -0.12", "B 2.45 4.35 -0.04", "O 3.66 3.69 -0.07", "B 1.24 6.51 0.06", "N 2.48 5.79 0.01", "B 6.26 -2.18 0.05", "B 7.49 -0.01 0.00", "B 6.19 2.09 -0.09", "N 7.48 1.43 -0.05", "B 4.91 4.31 -0.07", "N 6.16 3.56 -0.09", "N 4.98 5.76 -0.04", "O -3.81 -0.78 -0.08", "B -3.77 -2.17 -0.05", "O -2.58 -2.90 -0.08", "O -3.66 3.69 -0.08", "O 1.37 -5.02 -0.10"]}, "run_times": ["r²SCAN+rVV10 relaxations of the perfect sheet's unit in VASP, at eight lattice constants (2 atoms): 412 s on 8 vCPUs (AMD EPYC).", "starting structures, relaxed by the learned potential PET-MAD-S 1.6, 2 runs (112 atoms): 98 to 314 s each on 4 vCPUs (AMD EPYC).", "r²SCAN+rVV10 relaxation in VASP, with any trials of other spin states, 6 runs (112 to 115 atoms): 2,691 to 11,978 s each on 16 vCPUs (AMD EPYC, Intel Xeon).", "r²SCAN+rVV10 relaxation in VASP, with any trials of other spin states (3 atoms): 152 s on 8 vCPUs (AMD EPYC).", "a search for resting places and paths, by the learned potential PET-MAD-S 1.6 (115 atoms): 1,848 s on 8 vCPUs (Intel Xeon).", "r²SCAN+rVV10 relaxation of one image across its path, in VASP, 17 runs (115 atoms): 327 to 2,159 s each on 16 vCPUs (AMD EPYC, Intel Xeon).", "single points in VASP, with any trials of other spin states, by r²SCAN+rVV10, rev-vdW-DF2, RPBE+D3(0), 2 runs (112 to 115 atoms): 1,114 to 1,702 s each on 16 vCPUs (AMD EPYC).", "single points in VASP, with any trials of other spin states, by r²SCAN+rVV10, HSE06+D3(BJ), 2 runs (112 to 115 atoms): 1,352 to 1,820 s each on 32 vCPUs (AMD EPYC, Intel Xeon).", "the guest's vibrations by finite differences, in r²SCAN+rVV10, in VASP (3 atoms): 660 s on 8 vCPUs (AMD EPYC).", "single points in VASP, with any trials of other spin states, by r²SCAN+rVV10, rev-vdW-DF2, RPBE+D3(0) (3 atoms): 244 s on 8 vCPUs (AMD EPYC).", "single points in VASP, with any trials of other spin states, by r²SCAN+rVV10, HSE06+D3(BJ) (3 atoms): 177 s on 8 vCPUs (AMD EPYC).", "single points in VASP, with any trials of other spin states, by r²SCAN+rVV10 (3 atoms): 59 s on 8 vCPUs (AMD EPYC)."]}